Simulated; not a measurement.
{"formula": "CsNa2AlSb2", "space_group": "Ibam", "property": "relaxed structure and formation energy", "method": {"name": "r²SCAN+rVV10", "program": "dft"}, "notes": ["A learned potential took the relaxation's first steps, and DFT finished it. No distortion of lower symmetry was looked for, except any that an order of spins or orbitals brings, so the crystal may be unstable against one.", "The values with spin–orbit coupling rest on a further run, with no atom moved. All the others leave it out.", "The hull is built from a list of measured and predicted phases of these elements, in the same method. Most of those were relaxed by a learned potential and then loosely by DFT, which in a few left the potential's cell as it was.", "The formation energy is relative to bcc Cs, bcc Na, fcc Al and rhombohedral Sb.", "Our list of phases has no other structure of this formula, so none was compared.", "The gap in r²SCAN+rVV10 is typically 20 to 30% too narrow, by our tests.", "With spin–orbit coupling a gap in r²SCAN+rVV10 is usually too narrow, so it needn't be nearer the real one than the gap without."], "structure": {"cell": {"a": 9.673, "b": 11.337, "c": 7.383}, "sites": [["Cs", "4a", 0, 0, 0.25], ["Na", "8j", 0.1607, 0.3268, 0], ["Al", "4b", 0.5, 0, 0.25], ["Sb", "8j", 0.1579, 0.6158, 0]], "relaxed_in": "r²SCAN+rVV10", "before_relaxation": {"source": "a calculated one from the Open Quantum Materials Database", "space_group": "Ibam", "cell": {"a": 9.567, "b": 11.579, "c": 7.521}, "sites": [["Cs", "4a", 0, 0, 0.25], ["Na", "8j", 0.1599, 0.3253, 0], ["Al", "4b", 0.5, 0, 0.25], ["Sb", "8j", 0.162, 0.6111, 0]]}}, "values": {"formation_energy_eV_per_atom": -0.503, "energy_above_hull_meV_per_atom": 65, "cohesive_energy_eV_per_atom": 2.57, "band_gap_eV": 1.33, "gap_is_direct": false, "least_direct_gap_eV": 1.39, "density_g_per_cm3": 3.69, "volume_Å3_per_atom": 33.73, "magnetic_order": "none", "formation_energy_with_spin_orbit_eV_per_atom": -0.503, "band_gap_with_spin_orbit_eV": 1.22, "least_direct_gap_with_spin_orbit_eV": 1.39, "dimensions_of_bonding": 3, "is_polar": false, "nearest_neighbours_Å": {"Al–Sb": 2.73, "Na–Sb": 2.97, "Cs–Cs": 3.69}, "neighbours": {"Cs": "2 Cs at 3.69 Å, 4 Sb at 4.01 Å and 8 Na (4 at 4.25 and 4 at 4.42 Å)", "Na": "5 Sb (3 at 2.97 to 3.28 and 2 at 3.75 Å), 2 Al at 3.11 Å, 4 Cs (2 at 4.25 and 2 at 4.42 Å) and 2 Na at 4.43 Å", "Al": "4 Sb at 2.73 Å and 4 Na at 3.11 Å", "Sb": "2 Al at 2.73 Å, 5 Na (3 at 2.97 to 3.28 and 2 at 3.75 Å), 2 Cs at 4.01 Å and 1 Sb at 4.03 Å"}, "shortest_distances_of_other_pairs_Å": {"Al–Al": 3.69}, "lowest_mixture_of_other_formulas": [{"formula": "Cs2NaAlSb2", "space_group": "Ibam", "share_of_atoms": 0.5, "formation_energy_eV_per_atom": -0.646, "structure_is_from": "OQMD"}, {"formula": "Na7Al2Sb5", "space_group": "P2_1/m", "share_of_atoms": 0.438, "formation_energy_eV_per_atom": -0.508, "structure_is_from": "the Materials Project"}, {"formula": "Na3Sb", "space_group": "P6_3/mmc", "share_of_atoms": 0.042, "formation_energy_eV_per_atom": -0.56, "structure_is_from": "the Materials Project"}, {"formula": "Al", "share_of_atoms": 0.021}], "energy_above_that_mixture_meV_per_atom": 65}, "notes_on_the_results": {"notes": ["No moments survive from a start with parallel spins.", "The band gap is indirect, from Γ to a point near k = (0, 1, 0.19). The least direct gap lies at the zone-boundary point k = (0, 1, 0). Here k is in the reciprocal axes of the conventional cell."], "on_the_method": {"known_error": "On compounds with a large volume per atom in our tests, it missed measured formation enthalpies by 0.06 eV per atom and volumes by 1.7% on average. Its competing phases and elements may have used any of our builds. Put on one zero, their energies agreed within 0.13 meV per atom in nine of ten, but about one magnetic run in fifty ended in another state."}}, "run_times": {"relaxation_and_ground_state": ["The learned potential PET-MAD, first guess at the structure, which DFT may not use (12 atoms): 9 s on 4 vCPUs (AMD EPYC).", "r²SCAN+rVV10 single point, 3 runs (12 atoms): from 11 s (3×3×3 k-mesh) to 22 s (96 k-points) on 4 vCPUs (Intel Xeon), summing to 50 s.", "r²SCAN+rVV10 relaxation (12 atoms, 3×3×3 k-mesh, 5 steps): 10 s on 16 vCPUs (Intel Xeon).", "r²SCAN+rVV10 single point with band energies, 2 runs (12 atoms, 3×3×3 k-mesh): 15 s (bands at 53 k-points) and 15 s (bands at 27 k-points) on 16 vCPUs (Intel Xeon).", "r²SCAN+rVV10 single point with band energies, 2 runs (12 atoms, 3×3×3 k-mesh): 19 s (bands at 10 k-points) and 20 s (bands at 15 k-points) on 4 vCPUs (Intel Xeon).", "r²SCAN+rVV10+SOC single point with band energies, 2 runs (12 atoms, 3×3×3 k-mesh): 12 s (with a search for the band edges over many further k-points) and 13 s (bands at 10 k-points) on 16 vCPUs (Intel Xeon).", "Together these used 24 vCPU-minutes."]}}